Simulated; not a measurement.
{"formula": "Hf2Cr4Ge5", "space_group": "Ibam", "property": "relaxed structure and formation energy", "method": {"name": "r²SCAN", "program": "dft", "known_error": "On magnetic metals in our tests, it missed measured formation enthalpies by 0.08 eV per atom and volumes by 2% on average. Its competing phases and elements may have used one too. Put on one zero, their energies agreed within 0.13 meV per atom in nine of ten, but about one magnetic run in fifty ended in another state."}, "notes": ["A learned potential took the relaxation's first steps, and DFT finished it. No distortion of lower symmetry was looked for, except any that an order of spins or orbitals brings, so the crystal may be unstable against one.", "The values with spin–orbit coupling rest on a further run, with no atom moved and the spins started along c. All the others leave it out.", "The hull is built from a list of measured and predicted phases of these elements, in the same method. Most of those were relaxed by a learned potential and then loosely by DFT, which in a few left the potential's cell as it was.", "In our tests the cohesive energies of 22 transition metals missed by 0.4 eV per atom on average, and a compound carries its elements' errors in proportion.", "The states at the Fermi level are averaged over about 0.1 eV.", "A label such as Cr1 counts that element's sites, in the structure's order.", "The formation energy is relative to hcp Hf, antiferromagnetic bcc Cr and diamond Ge.", "Our list of phases has no other structure of this formula, so none was compared.", "r²SCAN puts the magnetic metals Cr, Fe and Co too low in energy beside many of their compounds, so one that has been made can seem unstable, most of all where that element is among its competing phases. In our tests, the formation energies of CoSb, Co₂P, Zr₂Co, HfCo₂, FeGe, FeSi and Cr₃Si lay about 0.1 to 0.2 eV per atom above measured ones, but those of Pt's alloys with Cr or Fe (CrPt₃, FePt, FePt₃ and Fe₃Pt) lay about as far below.", "A non-collinear magnetic order, of which none was calculated, may be lower.", "r²SCAN can give a metal moments that are too large, or that the real one lacks, and can choose the wrong order.", "r²SCAN's large moments on Cr made several metals' volumes over 5% too large in our tests."], "caution": "Some of these results are doubtful; see the notes after them.", "structure": {"cell": {"a": 7.891, "b": 16.556, "c": 5.294}, "sites": [["Hf", "8j", 0.117, 0.1429, 0], ["Cr", "8g", 0, 0.307, 0.25], ["Cr", "8j", 0.2457, 0.4389, 0], ["Ge", "4a", 0, 0, 0.25], ["Ge", "8j", 0.0819, 0.567, 0], ["Ge", "8j", 0.203, 0.7896, 0]], "relaxed_in": "r²SCAN", "before_relaxation": {"source": "a calculated one from the Materials Cloud three-dimensional crystals database, as copied in the data set Massive Atomic Diversity", "space_group": "Ibam", "cell": {"a": 7.649, "b": 16.282, "c": 5.002}, "sites": [["Hf", "8j", 0.1181, 0.1424, 0], ["Cr", "8g", 0, 0.3067, 0.25], ["Cr", "8j", 0.2478, 0.4363, 0], ["Ge", "4a", 0, 0, 0.25], ["Ge", "8j", 0.0804, 0.5662, 0], ["Ge", "8j", 0.2079, 0.7895, 0]]}}, "values": {"formation_energy_eV_per_atom": -0.29, "energy_above_hull_meV_per_atom": 4, "cohesive_energy_eV_per_atom": 4.48, "band_gap_eV": 0.0, "states_at_fermi_level_per_eV_per_atom": 0.56, "unenhanced_sommerfeld_coefficient_mJ_per_K2_per_mol_of_atoms": 1.32, "density_g_per_cm3": 8.91, "volume_Å3_per_atom": 15.72, "magnetic_order": "antiferromagnetic", "kind_of_order_is_decided_in_this_method": true, "net_moment_μB_per_formula_unit": 0.0, "formation_energy_with_spin_orbit_eV_per_atom": -0.29, "band_gap_with_spin_orbit_eV": 0.0, "states_at_fermi_level_with_spin_orbit_per_eV_per_atom": 0.56, "dimensions_of_bonding": 3, "is_polar": false, "nearest_neighbours_Å": {"Cr–Ge": 2.48, "Hf–Ge": 2.69}, "neighbours": {"Hf": "7 Ge at 2.69 to 2.95 Å, 7 Cr (4 at 3.16, 1 at 3.23 and 2 at 3.40 Å) and 2 Hf at 3.23 Å", "Cr1": "6 Ge (2 at 2.55, 2 at 2.62 and 2 at 2.71 Å), 2 Cr at 2.65 Å and 4 Hf (2 at 3.16 and 2 at 3.40 Å) [2 more Cr at 3.21 Å]", "Cr2": "7 Ge (5 at 2.48 to 2.61 and 2 at 2.95 Å), 3 Hf (2 at 3.16 and 1 at 3.23 Å) and 2 Cr at 3.21 Å", "Ge1": "4 Cr at 2.61 Å, 2 Ge at 2.65 Å and 4 Hf at 2.86 Å", "Ge2": "6 Cr (4 at 2.48 to 2.59 and 2 at 2.95 Å), 3 Ge (1 at 2.57 and 2 at 2.95 Å) and 1 Hf at 2.69 Å", "Ge3": "5 Cr (1 at 2.51, 2 at 2.62 and 2 at 2.71 Å) and 4 Hf (1 at 2.76, 1 at 2.81 and 2 at 2.95 Å)"}, "lowest_mixture_of_other_formulas": [{"formula": "HfCrGe2", "space_group": "Pbam", "share_of_atoms": 0.727, "formation_energy_eV_per_atom": -0.4, "structure_is_from": "the Materials Project"}, {"formula": "Cr5Ge3", "space_group": "I4/mcm", "share_of_atoms": 0.242, "formation_energy_eV_per_atom": -0.012, "structure_is_from": "the Materials Project"}, {"formula": "Cr", "share_of_atoms": 0.03}], "energy_above_that_mixture_meV_per_atom": 4}, "notes_on_the_results": {"notes": ["In its magnetic order, a distortion strains the crystal by up to 0.6% and shifts atoms by up to 0.06 Å, which is averaged out in the structure that is given."]}, "run_times": {"relaxation_and_ground_state": ["The learned potential PET-OMat, first guess at the structure, which DFT may not use (22 atoms): 14 s on 4 vCPUs (AMD EPYC).", "r²SCAN single point (22 atoms, 36 k-points, spin-polarised): 40 s on 4 vCPUs (AMD EPYC).", "r²SCAN single point, 75 runs: from 14 s (22 atoms, 135 k-points, light settings) to 6.0 min (44 atoms, 240 k-points, spin-polarised) on 16 vCPUs (AMD EPYC), summing to 83 min.", "r²SCAN relaxation, 11 runs (spin-polarised): from 48 s (22 atoms, 120 k-points, 6 steps) to 5.3 min (44 atoms, 80 k-points, 7 steps) on 16 vCPUs (AMD EPYC), summing to 29 min.", "r²SCAN single point (44 atoms, 120 k-points, spin-polarised, light settings): 32 min on 16 vCPUs (AMD EPYC).", "r²SCAN single point with band energies (44 atoms, 240 k-points, bands at 186 k-points, spin-polarised): 8.0 min on 16 vCPUs (AMD EPYC).", "r²SCAN single point with density of states (44 atoms, 30 k-points, 240-point k-mesh for the density of states, spin-polarised): 3.0 min on 16 vCPUs (AMD EPYC).", "r²SCAN+SOC single point with density of states (44 atoms, 30 k-points, 240-point k-mesh for the density of states): 2.5 h on 16 vCPUs (AMD EPYC).", "Together these used 81 vCPU-hours."]}}